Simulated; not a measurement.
{"material": "amorphous SiO₂/largely crystalline HfO₂ with an oxide layer of 75% Zr and 25% Pb", "family": "dipole layers between amorphous silica and largely crystalline hafnia", "design": {"dopant": "Zr", "codopant": "Pb", "share": 25}, "added_cations_1e14_per_cm2": {"Pb": 1.81, "Zr": 5.44}, "method": "Learned potentials made this structure. NEP89 quenched the two films, and PET-MAD relaxed them, and then, with every mass set to 25 u, melted the middle of the stack at 5000 K, held it at 3200 K for 4.5 ps, cooled it to 1400 K in 9 ps and then to 100 K, and relaxed it. r²SCAN at 500 eV (PAW, Γ point, dipole correction) then relaxed it for up to 12 steps, towards 0.12 eV/Å. Atoms tagged 0 stayed where the potentials put them, and those tagged 2 moved as one body. The undoped stacks' and crystalline oxides' values were calculated beforehand in the DFT code, with the same PAW files. A threshold shift is the vacuum step of a blank, which is the same stack with a layer of HfO₂, less this stack's.", "check_against_measurements": "This method missed its check: for six elements, differences between mean shifts were 0.32 V off, where 0.25 was allowed and predicting no change gives 0.44. That supports a large change's direction, and not its size. The other quantities are unchecked. No measured shift was compared for Pb. No measured shift was compared for Zr.", "limits": "There is no silicon channel, gate metal or fixed charge, and the layer was put at the interface by hand. The potentials have no explicit long-range electrostatics. PET-MAD's energies favour large dipoles more than r²SCAN's do, so it probably exaggerates differences between layers. The slab's free faces can set its gap. The melt's height is fixed by an assumed volume for each oxide, which the added thickness mostly repeats.", "note": "This is one small glass. Its step scatters from glass to glass by 0.6 to 1.2 V, depending on the layer, so only the mean of many is a prediction. A state's shares are as the DFT code divides it among the atoms, and another division would give other shares.", "zero_of_the_shifts": "The blank only adds HfO₂ to HfO₂, which should shift nothing, yet its vacuum step lies 0.26 ± 0.05 V from that of the stack with no layer, for an unknown cause. So the zero of these shifts is unsure by about that much, and those from the blank were mostly more negative than the measured ones. This layer's mean shift is negative from the blank and positive from the stack with no layer, so the calculation doesn't show which way it moves a threshold.", "threshold_shift_of_all_cells_V": {"mean": -0.246, "standard_error": 0.059, "cells": 128, "mean_from_the_stack_with_no_layer": 0.019}, "r2SCAN": {"vacuum_step_hafnia_less_silica_eV": -1.583, "slab_gap_eV": 3.906, "highest_filled_state_shares": {"Si": 0.04, "O": 0.94, "Hf": 0.0, "Zr": 0.0, "Pb": 0.01}, "lowest_empty_state_shares": {"Si": 0.0, "O": 0.38, "Hf": 0.29, "Zr": 0.31, "Pb": 0.02}, "threshold_shift_V": -0.334, "largest_force_left_eV_per_angstrom": 0.154, "dopants": {"Pb": {"effective_coordination_number": 4.16, "oxygen_bond_angstrom": 2.394, "share_of_its_oxygens_on_Si": 0.44, "share_of_its_oxygens_on_Hf": 0.56}, "Zr": {"effective_coordination_number": 5.1, "oxygen_bond_angstrom": 2.059, "share_of_its_oxygens_on_Si": 0.29, "share_of_its_oxygens_on_Hf": 0.54}}, "Si_O_Si_bridges": 43, "oxygens_on_one_Si": 10, "O_O_bonds": 0}, "structure_from_the_learned_potentials": {"cell_angstrom": [10.5, 10.5, 29.0], "elements": "Si Si O O Si O Si O O O O O Si O O O Si O O O O Si O O Si O O O O O Si O O O O O O Si O O Si O O O Si O O O O O O Si O Si O O O Si O Si Si O Si Si Si Si Si O Si O Si O O O O Hf O Hf O O Hf O O Hf Hf Hf O Hf Hf O Hf O O O O O O O O Hf Hf O O O Hf Hf O Hf O O O O O Hf O O Hf Hf O O O Hf O O O O O Hf O O O Hf Hf O O O O Hf Hf Hf O O O O O Zr O O Zr O O O Zr O O O O O O O Pb Zr Pb O Zr Zr", "tags": "1110110010101001010011110011100110001110111001110010000001111010000001102221222211111211211112222121222122122211211222111121112111222122112121211111111111111111111111", "positions_angstrom": [[8.513, 7.743, 11.266], [9.796, 5.482, 13.147], [9.423, 7.707, 9.904], [8.092, 8.083, 7.625], [0.11, 2.449, 8.839], [8.056, 9.345, 11.509], [3.524, 4.917, 7.65], [3.116, 3.634, 6.706], [3.296, 9.084, 10.693], [4.098, 6.416, 5.158], [4.592, 3.124, 11.223], [0.769, 2.7, 5.729], [3.14, 8.594, 12.236], [2.774, 8.664, 6.128], [2.64, 6.227, 7.291], [7.757, 1.457, 9.428], [5.498, 5.743, 5.791], [10.429, 2.374, 10.364], [1.29, 6.825, 5.203], [4.812, 10.078, 5.722], [2.05, 7.387, 12.148], [4.194, 4.562, 10.559], [9.32, 6.934, 12.455], [3.229, 1.064, 10.416], [6.309, 0.128, 5.917], [5.06, 5.32, 7.297], [5.051, 9.527, 15.21], [3.365, 5.207, 11.79], [3.275, 4.524, 9.208], [6.863, 2.955, 7.36], [2.055, 2.389, 6.685], [5.108, 2.048, 8.965], [4.029, 4.13, 15.835], [10.346, 6.828, 7.544], [1.585, 2.335, 8.244], [8.13, 5.674, 8.638], [1.187, 10.248, 9.476], [7.181, 0.275, 11.86], [5.77, 0.645, 11.138], [6.619, 6.899, 5.734], [7.952, 3.232, 12.049], [7.579, 3.998, 10.656], [3.953, 5.67, 18.192], [3.594, 10.123, 8.158], [2.75, 7.057, 5.897], [7.272, 6.761, 10.931], [5.514, 5.322, 9.993], [6.666, 10.451, 13.361], [6.418, 1.572, 5.157], [9.166, 7.465, 5.303], [1.467, 9.524, 18.065], [3.431, 10.082, 6.551], [10.021, 4.987, 5.792], [7.791, 7.989, 6.017], [2.642, 0.963, 6.187], [6.151, 4.342, 5.183], [6.517, 0.387, 7.502], [2.359, 5.961, 12.818], [3.072, 6.117, 14.283], [2.79, 10.202, 9.605], [4.711, 1.692, 10.479], [9.66, 3.036, 7.712], [7.135, 5.409, 10.003], [9.029, 7.041, 8.464], [10.364, 6.546, 5.933], [6.956, 3.012, 5.727], [6.589, 1.735, 8.387], [8.534, 3.008, 5.33], [9.867, 3.431, 6.138], [6.817, 3.364, 13.185], [5.968, 0.289, 14.779], [7.341, 9.453, 5.464], [5.989, 7.497, 23.837], [8.381, 9.246, 21.829], [3.182, 0.496, 23.784], [3.002, 2.271, 19.773], [5.66, 2.247, 22.026], [9.798, 0.493, 22.315], [5.988, 0.498, 23.837], [3.132, 9.248, 21.827], [0.415, 7.753, 18.114], [4.103, 2.557, 18.002], [9.136, 5.097, 17.857], [2.899, 9.365, 19.731], [8.159, 5.726, 19.588], [7.133, 9.246, 23.414], [4.292, 3.98, 20.166], [0.312, 0.6, 18.675], [4.547, 7.497, 22.31], [1.72, 0.577, 20.095], [0.323, 3.982, 18.263], [6.689, 3.598, 16.65], [7.136, 0.572, 19.558], [5.66, 5.746, 22.024], [3.131, 2.248, 21.828], [0.74, 0.494, 23.84], [3.131, 5.75, 21.828], [1.706, 4.008, 19.802], [8.43, 3.998, 23.789], [2.71, 5.824, 19.797], [1.885, 5.744, 23.415], [5.989, 3.998, 23.838], [0.41, 9.246, 22.027], [4.542, 8.051, 12.849], [7.134, 5.746, 23.415], [1.884, 2.245, 23.415], [9.319, 7.415, 16.849], [7.134, 2.246, 23.415], [0.739, 3.995, 23.843], [3.18, 3.997, 23.783], [10.253, 9.718, 15.271], [4.246, 7.421, 20.167], [8.381, 2.248, 21.83], [5.388, 7.526, 18.432], [1.313, 5.895, 18.115], [3.181, 7.497, 23.786], [9.797, 7.494, 22.315], [4.548, 3.998, 22.311], [1.724, 7.645, 19.825], [9.514, 4.064, 20.172], [1.672, 7.669, 16.242], [2.81, 2.56, 16.415], [0.409, 5.745, 22.028], [4.225, 0.581, 20.155], [7.366, 7.864, 15.261], [9.5, 7.427, 19.802], [0.408, 2.245, 22.03], [8.241, 2.251, 19.773], [1.495, 4.081, 16.433], [6.673, 5.928, 17.939], [0.741, 7.495, 23.84], [1.886, 9.244, 23.414], [9.797, 3.994, 22.316], [9.424, 9.61, 18.112], [8.43, 7.497, 23.789], [8.43, 0.495, 23.787], [6.939, 7.456, 19.945], [8.052, 9.183, 19.648], [4.548, 0.498, 22.312], [2.781, 5.93, 16.295], [5.659, 9.248, 22.024], [6.907, 8.898, 17.898], [8.381, 5.749, 21.83], [4.495, 7.139, 16.369], [9.556, 2.232, 18.231], [5.458, 4.16, 18.217], [9.547, 0.506, 20.251], [9.251, 4.093, 12.51], [8.504, 9.26, 16.198], [8.204, 1.579, 11.976], [2.386, 9.58, 13.33], [6.973, 3.845, 19.542], [5.821, 3.656, 14.876], [2.248, 0.829, 15.716], [4.182, 9.133, 18.239], [6.313, 5.658, 14.84], [9.3, 5.485, 14.689], [0.906, 5.288, 13.039], [5.12, 1.675, 14.955], [7.269, 0.322, 15.801], [5.589, 0.4, 17.807], [1.696, 9.514, 15.222], [0.152, 0.366, 11.328], [1.604, 2.135, 18.086], [5.37, 7.56, 14.626], [8.041, 5.964, 16.11]]}, "structure_after_r2SCAN": {"cell_angstrom": [10.5, 10.5, 29.0], "elements": "Si Si O O Si O Si O O O O O Si O O O Si O O O O Si O O Si O O O O O Si O O O O O O Si O O Si O O O Si O O O O O O Si O Si O O O Si O Si Si O Si Si Si Si Si O Si O Si O O O O Hf O Hf O O Hf O O Hf Hf Hf O Hf Hf O Hf O O O O O O O O Hf Hf O O O Hf Hf O Hf O O O O O Hf O O Hf Hf O O O Hf O O O O O Hf O O O Hf Hf O O O O Hf Hf Hf O O O O O Zr O O Zr O O O Zr O O O O O O O Pb Zr Pb O Zr Zr", "tags": "1110110010101001010011110011100110001110111001110010000001111010000001102221222211111211211112222121222122122211211222111121112111222122112121211111111111111111111111", "positions_angstrom": [[8.582, 7.986, 11.123], [9.908, 5.826, 12.953], [9.534, 7.733, 9.823], [8.092, 8.083, 7.625], [0.148, 2.529, 8.851], [8.229, 9.609, 11.144], [3.524, 4.917, 7.65], [3.116, 3.634, 6.706], [3.522, 9.332, 10.633], [4.098, 6.416, 5.158], [4.537, 3.353, 11.199], [0.769, 2.7, 5.729], [3.344, 8.924, 12.179], [2.774, 8.664, 6.128], [2.64, 6.227, 7.291], [7.542, 1.231, 9.624], [5.498, 5.743, 5.791], [10.41, 2.394, 10.351], [1.29, 6.825, 5.203], [4.812, 10.078, 5.722], [2.163, 7.8, 12.113], [4.194, 4.783, 10.521], [9.4, 7.308, 12.384], [3.156, 1.293, 10.303], [6.309, 0.128, 5.917], [5.06, 5.32, 7.297], [5.436, 10.026, 14.967], [3.418, 5.559, 11.682], [3.261, 4.584, 9.202], [6.863, 2.955, 7.36], [2.055, 2.389, 6.685], [5.136, 2.19, 8.937], [4.313, 4.648, 15.698], [10.346, 6.828, 7.544], [1.585, 2.335, 8.244], [8.13, 5.674, 8.638], [1.208, 10.278, 9.555], [7.3, 0.682, 11.325], [5.65, 0.937, 11.193], [6.619, 6.899, 5.734], [8.119, 3.551, 11.921], [7.489, 4.105, 10.532], [4.161, 6.266, 17.97], [3.594, 10.123, 8.158], [2.75, 7.057, 5.897], [7.358, 6.928, 10.872], [5.494, 5.559, 9.95], [7.0, 10.69, 12.964], [6.418, 1.572, 5.157], [9.166, 7.465, 5.303], [1.74, 10.187, 17.722], [3.431, 10.082, 6.551], [10.021, 4.987, 5.792], [7.791, 7.989, 6.017], [2.642, 0.963, 6.187], [6.151, 4.342, 5.183], [6.517, 0.387, 7.502], [2.437, 6.334, 12.7], [3.141, 6.454, 14.15], [2.814, 10.347, 9.588], [4.632, 1.921, 10.45], [9.66, 3.036, 7.712], [7.112, 5.57, 9.973], [9.029, 7.041, 8.464], [10.364, 6.546, 5.933], [6.956, 3.012, 5.727], [6.589, 1.735, 8.387], [8.534, 3.008, 5.33], [9.867, 3.431, 6.138], [7.135, 3.88, 13.136], [6.356, 0.723, 14.331], [7.341, 9.453, 5.464], [6.221, 8.125, 23.564], [8.613, 9.874, 21.557], [3.413, 1.124, 23.512], [3.217, 2.864, 19.52], [5.892, 2.875, 21.753], [10.03, 1.121, 22.042], [6.22, 1.125, 23.565], [3.364, 9.876, 21.555], [0.668, 8.391, 17.87], [4.312, 3.088, 17.78], [9.341, 5.69, 17.635], [3.179, 10.01, 19.44], [8.365, 6.338, 19.345], [7.364, 9.874, 23.142], [4.54, 4.564, 19.91], [0.527, 1.211, 18.402], [4.779, 8.125, 22.038], [1.935, 1.173, 19.82], [0.536, 4.594, 18.08], [6.862, 3.91, 16.597], [7.364, 1.189, 19.202], [5.892, 6.374, 21.752], [3.363, 2.876, 21.555], [0.971, 1.121, 23.568], [3.363, 6.378, 21.556], [1.959, 4.619, 19.58], [8.661, 4.626, 23.516], [2.911, 6.473, 19.55], [2.116, 6.372, 23.143], [6.22, 4.626, 23.566], [0.641, 9.873, 21.755], [4.73, 8.324, 12.739], [7.366, 6.374, 23.143], [2.116, 2.872, 23.142], [9.648, 7.969, 16.57], [7.365, 2.874, 23.143], [0.971, 4.623, 23.57], [3.412, 4.624, 23.511], [10.59, 10.293, 15.071], [4.476, 8.053, 19.887], [8.613, 2.876, 21.558], [5.623, 8.131, 18.141], [1.491, 6.501, 17.95], [3.413, 8.125, 23.514], [10.028, 8.122, 22.043], [4.78, 4.626, 22.038], [1.963, 8.321, 19.56], [9.767, 4.684, 19.914], [1.948, 8.231, 16.085], [2.986, 3.182, 16.215], [0.641, 6.373, 21.756], [4.451, 1.189, 19.91], [7.726, 8.353, 14.984], [9.721, 8.056, 19.548], [0.64, 2.873, 21.758], [8.438, 2.851, 19.493], [1.712, 4.723, 16.24], [6.885, 6.483, 17.695], [0.972, 8.122, 23.567], [2.117, 9.871, 23.142], [10.029, 4.622, 22.044], [9.682, 10.192, 17.845], [8.662, 8.125, 23.517], [8.662, 1.123, 23.515], [7.156, 8.083, 19.675], [8.276, 9.797, 19.36], [4.78, 1.126, 22.04], [2.992, 6.486, 16.108], [5.891, 9.875, 21.752], [7.182, 9.467, 17.577], [8.613, 6.377, 21.558], [4.743, 7.699, 16.122], [9.77, 2.845, 17.977], [5.656, 4.727, 18.034], [9.766, 1.123, 19.977], [9.41, 4.519, 12.135], [8.81, 9.8, 15.905], [8.326, 1.936, 11.857], [2.677, 10.004, 13.226], [7.207, 4.483, 19.361], [6.091, 4.075, 14.782], [2.582, 1.453, 15.456], [4.452, 9.76, 17.937], [6.585, 6.119, 14.777], [9.465, 5.737, 14.506], [1.006, 5.635, 12.85], [5.515, 2.112, 14.529], [7.637, 0.847, 15.393], [5.879, 0.996, 17.305], [2.02, 10.095, 15.126], [0.227, 0.401, 11.435], [1.795, 2.763, 17.855], [5.723, 8.052, 14.443], [8.333, 6.508, 15.903]]}, "run_times": ["melt and quench of 2 cells with the learned potential PET-MAD, 64 runs (166 atoms): 2,293 to 5,320 s each on 4 vCPUs (AMD EPYC, Intel Xeon).", "r²SCAN relaxation, 128 runs (166 atoms): 128 to 1,080 s each on 16 vCPUs (AMD EPYC, Intel Xeon).", "HSE06 single point, 4 runs (166 atoms): 468 to 737 s each on 16 vCPUs (AMD EPYC, Intel Xeon)."]}